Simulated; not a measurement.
{"formula": "C18H16BrFO2", "space_group": "P1", "property": "effective masses", "method": {"name": "r²SCAN+rVV10 without spin–orbit coupling or phonons, as the bare bands' conductivity masses, averaged over each edge's carriers at 300 K", "program": "The DFT code and BoltzTraP2 26.3.1"}, "notes": ["A carrier's mass is the harmonic mean over directions.", "The distance to the next band is the least at one k-point, among the states within 0.1 eV of the edge.", "A density-of-states mass gives the effective density of states at 300 K, and can lie under the conductivity mass where a band isn't parabolic.", "Values are capped at 50 mₑ. A heavier mass is only rough, and the interpolation's noise can make it far too light.", "Coordinates of k are in the reciprocal axes of the conventional cell.", "The remaining notes are on the crystal's structure and ground state.", "In a crystal of molecules, the gap in r²SCAN+rVV10 was typically 35 to 45% narrower than by G₀W₀ in our tests."], "structure": {"cell": {"a": 6.564, "b": 8.542, "c": 14.167, "alpha": 87.9, "beta": 82.8, "gamma": 77.88}, "sites": [["C", "1a", 0, 0, 0], ["C", "1a", 0.0084, 0.5023, 0.9761], ["C", "1a", 0.0692, 0.9632, 0.3661], ["C", "1a", 0.104, 0.4061, 0.322], ["C", "1a", 0.1425, 0.4392, 0.8139], ["C", "1a", 0.1783, 0.4515, 0.9076], ["C", "1a", 0.309, 0.7809, 0.5662], ["C", "1a", 0.399, 0.792, 0.6484], ["C", "1a", 0.426, 0.7045, 0.9985], ["C", "1a", 0.4389, 0.7247, 0.4841], ["C", "1a", 0.4853, 0.811, 0.1578], ["C", "1a", 0.5708, 0.4682, 0.0987], ["C", "1a", 0.5627, 0.7713, 0.0553], ["C", "1a", 0.6192, 0.5911, 0.0255], ["C", "1a", 0.6146, 0.7485, 0.6501], ["C", "1a", 0.624, 0.9842, 0.9341], ["C", "1a", 0.6559, 0.6813, 0.4831], ["C", "1a", 0.6665, 0.146, 0.5423], ["C", "1a", 0.6959, 0.2261, 0.1753], ["C", "1a", 0.6881, 0.2582, 0.4701], ["C", "1a", 0.6943, 0.8817, 0.0076], ["C", "1a", 0.7166, 0.527, 0.3253], ["C", "1a", 0.7416, 0.6928, 0.5673], ["C", "1a", 0.7404, 0.0936, 0.8939], ["C", "1a", 0.7732, 0.5245, 0.8574], ["C", "1a", 0.7916, 0.6289, 0.3922], ["C", "1a", 0.8036, 0.5395, 0.9519], ["C", "1a", 0.8111, 0.1124, 0.6079], ["C", "1a", 0.8558, 0.3368, 0.4615], ["C", "1a", 0.8834, 0.8908, 0.0402], ["C", "1a", 0.8922, 0.4474, 0.3796], ["C", "1a", 0.9182, 0.7435, 0.3455], ["C", "1a", 0.9286, 0.1018, 0.9269], ["C", "1a", 0.9414, 0.4748, 0.7877], ["C", "1a", 0.9769, 0.1919, 0.6009], ["C", "1a", 0.9994, 0.3032, 0.5284], ["H", "1a", 0.0369, 0.5107, 0.0493], ["H", "1a", 0.0184, 0.188, 0.8962], ["H", "1a", 0.0897, 0.167, 0.6521], ["H", "1a", 0.1002, 0.027, 0.4259], ["H", "1a", 0.1104, 0.4699, 0.2544], ["H", "1a", 0.13, 0.3637, 0.5235], ["H", "1a", 0.1449, 0.0073, 0.0271], ["H", "1a", 0.1512, 0.2772, 0.3101], ["H", "1a", 0.1409, 0.8164, 0.5655], ["H", "1a", 0.2135, 0.9084, 0.3228], ["H", "1a", 0.2789, 0.6842, 0.0348], ["H", "1a", 0.3361, 0.4208, 0.9274], ["H", "1a", 0.3689, 0.7136, 0.42], ["H", "1a", 0.3912, 0.7284, 0.1914], ["H", "1a", 0.4239, 0.7399, 0.9246], ["H", "1a", 0.4762, 0.9802, 0.9085], ["H", "1a", 0.5372, 0.0839, 0.5471], ["H", "1a", 0.5627, 0.5011, 0.3446], ["H", "1a", 0.6145, 0.8176, 0.1982], ["H", "1a", 0.59, 0.1634, 0.146], ["H", "1a", 0.5742, 0.2828, 0.4195], ["H", "1a", 0.6252, 0.2733, 0.245], ["H", "1a", 0.6158, 0.5501, 0.8368], ["H", "1a", 0.6827, 0.7576, 0.7149], ["H", "1a", 0.6833, 0.1732, 0.8372], ["H", "1a", 0.7593, 0.548, 0.2504], ["H", "1a", 0.7948, 0.0252, 0.6644], ["H", "1a", 0.8474, 0.1468, 0.1792], ["H", "1a", 0.91, 0.6581, 0.5681], ["H", "1a", 0.9376, 0.8146, 0.0989], ["H", "1a", 0.9145, 0.4624, 0.7148], ["H", "1a", 0.9694, 0.0438, 0.3214], ["O", "1a", 0.3976, 0.4691, 0.1406], ["O", "1a", 0.7385, 0.3542, 0.112], ["O", "1a", 0.96, 0.8432, 0.4076], ["O", "1a", 0.9762, 0.748, 0.2608], ["Br", "1a", 0.2214, 0.8659, 0.7613], ["Br", "1a", 0.3729, 0.3679, 0.7192], ["F", "1a", 0.2576, 0.4488, 0.3719], ["F", "1a", 0.3534, 0.9648, 0.161]], "relaxed_in": "r²SCAN+rVV10", "starting_structure": "a measured one from the Crystallography Open Database"}, "values": {"electron_mass_mₑ": 7.0, "electron_masses_by_direction_mₑ": {"at 2° from the normal to the ac plane": 3.0, "at 2° from a": 12, "normal to the ab plane": "over 50"}, "electron_density_of_states_mass_mₑ": 6.0, "effective_density_of_conduction_states_at_300_K_per_cm3": 3.7e+20, "conduction_bottom_at": "zone-boundary point k = (0.5, 0, 0)", "distance_to_the_next_conduction_band_eV": 0.01, "hole_mass_mₑ": 18, "hole_masses_by_direction_mₑ": {"along b": 6.3, "at 27° from the normal to the bc plane": "over 50", "at 8° from [101]": "over 50"}, "hole_density_of_states_mass_mₑ": 11, "effective_density_of_valence_states_at_300_K_per_cm3": 9.2e+20, "valence_top_at": "zone-boundary point k = (0.5, 0.5, 0.5)", "distance_to_the_next_valence_band_eV": 0.08}, "ground_state": {"method": "r²SCAN+rVV10", "program": "dft", "energy_above_hull_meV_per_atom": 222, "magnetic_order": "none"}, "notes_on_the_results": {"notes": ["Electrons, whose edge lies at the zone-boundary point k = (0.5, 0, 0): 3.01 mₑ at 2° from the normal to the ac plane, 11.9 at 2° from a and 64 normal to the ab plane, with a harmonic mean of 6.95. Their density-of-states mass, with all bands and valleys, is 6.01 mₑ. At the edge's own wavevector, the next band lies 0.23 eV higher. Among the states within 0.1 eV of the edge, that vertical distance falls to about 0.01 eV.", "Holes, whose edge lies at the zone-boundary point k = (0.5, 0.5, 0.5): 6.34 mₑ along b, 150 at 27° from the normal to the bc plane and 580 at 8° from [101], with a harmonic mean of 18.1. Their density-of-states mass, with all bands and valleys, is 11.1 mₑ. At the edge's own wavevector, the next band lies 0.23 eV lower. Among the states within 0.1 eV of the edge, that vertical distance falls to about 0.08 eV.", "The remaining notes are on the crystal's structure and ground state.", "Its volume ends 5% smaller than in the measured structure from which it began. The calculation leaves out thermal and zero-point expansion."], "on_the_method": {"known_error": "We have no test on crystals of molecules or on bands as narrow as its electrons' and holes', whose masses depend strongly on the functional, and whose real carriers often hop as small polarons."}}, "run_times": {"this_property": ["r²SCAN+rVV10 single point with band energies, 5 runs (76 atoms, 18 k-points): from 29 s (bands at 2 k-points) to 5.7 min (bands at 320 k-points) on 16 vCPUs (Intel Xeon), summing to 18 min.", "BoltzTraP2, band interpolation and Boltzmann transport (76 atoms, 10 bands, 233 irreducible k-points): 3 s on 4 vCPUs (Intel Xeon).", "Together these used 4.8 vCPU-hours."]}}